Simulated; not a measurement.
{"film": "amorphous GeSe", "gas": "H₂", "method": "Plane-wave PAW DFT in VASP 6.6.1, at Γ, in fixed periodic cells with one neutral molecule or atom of the gas. The learned potential PET-MAD-S 1.6, with D3, proposed the sites and paths, and chose the optimiser's steps. Any structure here was then relaxed on r²SCAN+rVV10's own forces, with a cutoff of 400 eV and VASP's standard PAW datasets for most non-metals. Those settings also gave the vibrations, and leave multiple bonds such as N₂'s about 1% too long. Energies are single points at those structures, with more accurate datasets and a cutoff of 600 eV, in r²SCAN+rVV10, rev-vdW-DF2, PBE0-D3(BJ) and r²SCAN. The last lacks long-range dispersion, and any of them may prefer another site or path than the first's. Spin is assumed to be absent. Energies have no zero-point or thermal term, unless they say so.", "cells": "The film is modelled by 6 periodic cells, with no surface, which were chosen from 10 for a low energy and a wide gap. First a learned NEP potential quenched them from the melt at a median of about 0.5 K/ps under 0.3 GPa, and the learned PET-MAD-S 1.6 annealed those. r²SCAN, in an earlier build of our DFT code, then aged each by keeping whichever of over 100 local disturbances lowered it, and r²SCAN+rVV10 relaxed it to zero stress. This case tried 5 of them, with their atoms relaxed again in VASP.", "check_against_measurements": "This case has no verdict of its own. r²SCAN+rVV10's medians, with zero-point energy, were compared with measurements by marks that were set beforehand. For He, Ne, H₂, O₂, Ar and N₂ in plain, melt-quenched amorphous SiO₂ they're 0.07 eV from silica glass's heats of solution on average, and five bind too strongly. That passes the mark of 0.1 eV, but is 64% of their mean size, so it shows little more than that they're small. SiO₂ of ordinary density that was built by bond switching does the same.", "known_errors": "These are in r²SCAN+rVV10, with percentages of the values' mean size. A case's cells scatter by 0.12 eV (33%) on average, as a standard deviation, so a median of five is itself rough. In cells of 22 films, nearly all of light elements, eight k-points, relaxing at the final settings, or single points in a second code (our DFT code) each moved the value by at most 0.006 eV (under 2%) on average, as did eight copies of the cell with one molecule, in the learned potential. A harder search from another seed found a site more than 0.05 eV lower in 1 of 30 cells, by 0.38 eV (57% of that one).", "film_alone": {"atoms_in_a_cell": {"Ge": 52, "Se": 52}, "density_g_per_cm3": 4.74, "median_gap_at_Γ_eV": {"r²SCAN+rVV10": 0.9, "rev-vdW-DF2": 0.73, "PBE0-D3(BJ)": 1.92, "r²SCAN": 0.91}}, "definitions": "A cell's energy of solution is that of moving one molecule or atom from the vacuum to the lowest site found in that cell, and is negative where it binds. The gas has to stay whole, with no new covalent bond, though it may bind to a metal's ion, and H₂O, NH₃, HF and H₂ to any cation. The potential relaxed it from dozens of starts in each cell, and r²SCAN+rVV10 from the lowest few of those. A real film also has rare sites that cells so small lack, which could hold the first of a gas more tightly. The gas's vibrations are harmonic, with the film held. One whose force constant is negative or under 0.05 eV/Å² is listed as soft, and is raised to that wherever it's used. The film's strain energy is that of its atoms as they stand, with the gas taken away, minus the relaxed film's. Two of the film's atoms count as bonded up to 0.33 Å beyond their covalent radii's sum, but not a metal to a metal, Si or Ge, nor two cations that only share an edge. A bond is listed as broken or made only if their distance also changes by more than 0.5 Å.", "cells_with_a_value": 5, "free_gas_in_r²SCAN+rVV10": {"bonds_Å": [0.742], "wavenumbers_per_cm": [4400]}, "median_energy_of_solution_eV": {"r²SCAN+rVV10": -0.01, "rev-vdW-DF2": -0.01, "PBE0-D3(BJ)": -0.07, "r²SCAN": 0.09}, "methods_with_dispersion_agree": {"on_the_sign": true, "spread_eV": 0.06}, "r²SCAN+rVV10's_median_with_the_gas's_zero-point_energy_eV": 0.06, "by_cell": {"cell 1": {"energy_above_the_free_gas_eV": {"r²SCAN+rVV10": -0.13, "rev-vdW-DF2": -0.13, "PBE0-D3(BJ)": -0.17, "r²SCAN": -0.04}, "r²SCAN+rVV10": {"zero-point_energy_above_the_free_gas's_eV": 0.05, "gas's_wavenumbers_per_cm": ["soft", "soft", 160, 190, 240, 4320], "gas's_bonds_Å": [0.748], "nearest_contacts_Å": "H···Se 3.21, H···Se 3.28, H···Ge 3.52, H···Se 3.55, H···Ge 3.58, H···Se 3.58", "gas's_Bader_charge": -0.02, "from_its_centre_to_the_untouched_film's_nearest_atom_Å": 3.42, "film's_largest_move_Å": "Se 0.04", "film's_strain_energy_eV": 0.0, "film's_bonds_changed": "none", "gas's_atoms_from_its_centre_Å": "H -0.05 0.32 0.19; H 0.05 -0.32 -0.19", "film's_atoms_within_4_Å_of_that_centre": "Se -2.00 -2.72 -0.75; Ge 1.98 -1.71 2.41; Se 3.27 0.09 1.52; Ge -0.46 -1.41 3.31; Se -1.74 2.51 1.95; Se 0.95 3.67 -0.44; Se 2.84 0.72 -2.61; Se -3.53 0.83 -1.58; Se 2.15 -3.31 0.62"}}, "cell 2": {"energy_above_the_free_gas_eV": {"r²SCAN+rVV10": 0.02, "rev-vdW-DF2": 0.04, "PBE0-D3(BJ)": -0.04, "r²SCAN": 0.12}, "r²SCAN+rVV10": {"zero-point_energy_above_the_free_gas's_eV": 0.09, "gas's_wavenumbers_per_cm": [170, 220, 360, 400, 450, 4230], "gas's_bonds_Å": [0.752], "nearest_contacts_Å": "H···Se 2.73, H···Se 2.75, H···Se 2.88, H···Ge 2.89, H···Ge 2.94, H···Se 3.01", "gas's_Bader_charge": -0.03, "from_its_centre_to_the_untouched_film's_nearest_atom_Å": 2.78, "film's_largest_move_Å": "Se 0.23", "film's_strain_energy_eV": 0.04, "film's_bonds_changed": "none", "gas's_atoms_from_its_centre_Å": "H -0.18 -0.16 -0.29; H 0.18 0.16 0.29", "film's_atoms_within_4_Å_of_that_centre": "Ge -0.58 2.45 -1.47; Se 1.06 0.98 -2.62; Se -0.51 0.75 2.86; Ge -0.65 -2.79 0.94; Se -1.44 -1.76 -2.13; Se 2.23 2.26 0.97; Ge -2.52 1.54 1.83; Ge -2.92 1.98 -0.70; Ge 1.94 -2.97 0.70; Se 2.63 -2.06 -1.51; Se 2.85 -1.24 2.09; Ge 0.57 3.88 0.21; Ge 0.68 -2.61 -2.86"}}, "cell 3": {"energy_above_the_free_gas_eV": {"r²SCAN+rVV10": -0.1, "rev-vdW-DF2": -0.14, "PBE0-D3(BJ)": -0.14, "r²SCAN": -0.02}, "r²SCAN+rVV10": {"zero-point_energy_above_the_free_gas's_eV": 0.05, "gas's_wavenumbers_per_cm": ["soft", "soft", 140, 190, 240, 4330], "gas's_bonds_Å": [0.748], "nearest_contacts_Å": "H···Se 3.09, H···Se 3.16, H···Se 3.39, H···Se 3.49, H···Se 3.71, H···Ge 3.85", "gas's_Bader_charge": -0.02, "from_its_centre_to_the_untouched_film's_nearest_atom_Å": 3.35, "film's_largest_move_Å": "Se 0.07", "film's_strain_energy_eV": 0.0, "film's_bonds_changed": "none", "gas's_atoms_from_its_centre_Å": "H 0.10 -0.10 0.35; H -0.10 0.10 -0.35", "film's_atoms_within_4_Å_of_that_centre": "Se 0.57 -2.74 1.88; Se 0.53 1.16 -3.25; Se 1.49 3.20 -0.25; Se -1.74 0.94 2.99; Ge -3.58 0.07 1.46; Se 1.51 -3.35 -1.28; Se 2.71 1.59 2.36"}}, "cell 4": {"energy_above_the_free_gas_eV": {"r²SCAN+rVV10": 0.14, "rev-vdW-DF2": 0.19, "PBE0-D3(BJ)": -0.03, "r²SCAN": 0.25}, "r²SCAN+rVV10": {"zero-point_energy_above_the_free_gas's_eV": 0.08, "gas's_wavenumbers_per_cm": [180, 240, 260, 300, 420, 4280], "gas's_bonds_Å": [0.75], "nearest_contacts_Å": "H···Se 2.84, H···Se 2.96, H···Ge 2.97, H···Se 3.02, H···Ge 3.05, H···Se 3.17", "gas's_Bader_charge": -0.03, "from_its_centre_to_the_untouched_film's_nearest_atom_Å": 2.36, "film's_largest_move_Å": "Se 0.75", "film's_strain_energy_eV": 0.14, "part_of_that_which_stays_once_the_film_is_relaxed_without_the_gas_eV": 0.07, "film's_bonds_changed": {"broken": {"Ge–Se": 1}}, "gas's_atoms_from_its_centre_Å": "H -0.12 -0.01 -0.35; H 0.12 0.01 0.35", "film's_atoms_within_4_Å_of_that_centre": "Ge 0.50 -2.92 0.19; Se 1.12 2.80 0.27; Se -2.10 -0.97 2.14; Ge -2.82 -1.43 -0.37; Se -0.30 -0.66 -3.12; Ge 1.43 -2.21 -2.11; Se 0.85 -0.25 3.42; Ge -0.14 -2.39 2.73; Se -2.73 2.56 0.24; Ge -0.83 3.88 -0.47"}}, "cell 5": {"energy_above_the_free_gas_eV": {"r²SCAN+rVV10": -0.01, "rev-vdW-DF2": -0.01, "PBE0-D3(BJ)": -0.07, "r²SCAN": 0.09}, "r²SCAN+rVV10": {"zero-point_energy_above_the_free_gas's_eV": 0.07, "gas's_wavenumbers_per_cm": [140, 240, 250, 290, 380, 4290], "gas's_bonds_Å": [0.749], "nearest_contacts_Å": "H···Se 2.75, H···Se 2.91, H···Ge 3.15, H···Ge 3.19, H···Se 3.19, H···Se 3.31", "gas's_Bader_charge": -0.03, "from_its_centre_to_the_untouched_film's_nearest_atom_Å": 2.91, "film's_largest_move_Å": "Se 0.28", "film's_strain_energy_eV": 0.03, "film's_bonds_changed": "none", "gas's_atoms_from_its_centre_Å": "H 0.34 0.06 0.14; H -0.34 -0.06 -0.14", "film's_atoms_within_4_Å_of_that_centre": "Se 3.06 -0.18 0.51; Se -1.47 0.07 -2.82; Se -1.81 -0.33 2.68; Se -1.28 3.05 0.54; Ge 0.32 0.90 3.21; Se 0.14 -3.36 -0.39; Ge 2.08 -0.88 2.59; Se 1.19 2.50 -2.08; Ge 0.53 -2.78 2.07; Se -3.25 -1.92 -0.67; Ge 0.00 -1.53 -3.56; Se 2.31 -1.55 -2.77"}}}, "run_times": ["r²SCAN+rVV10 relaxation and vibrations of the free gas, in VASP (2 atoms): 198 s on 16 vCPUs (AMD EPYC).", "single points in r²SCAN+rVV10, then rev-vdW-DF2, then r²SCAN, then PBE0-D3(BJ), in VASP, 16 runs (2 to 106 atoms): 162 to 10,142 s each on 16 vCPUs (AMD EPYC, Intel Xeon).", "r²SCAN+rVV10 relaxation of the film alone, in VASP, 11 runs (104 atoms): 705 to 4,516 s each on 16 vCPUs (AMD EPYC, Intel Xeon).", "the search for sites and paths with the learned potential PET-MAD-S 1.6, 5 runs (106 atoms): 1,466 to 7,584 s each on 16 vCPUs (AMD EPYC, Intel Xeon).", "r²SCAN+rVV10 relaxation of the gas at a site, in VASP, 20 runs (106 atoms): 589 to 1,734 s each on 16 vCPUs (AMD EPYC, Intel Xeon).", "r²SCAN+rVV10 search for the saddle at a top, in VASP, 44 runs (106 atoms): 929 to 4,714 s each on 16 vCPUs (AMD EPYC, Intel Xeon).", "r²SCAN+rVV10 relaxations from both sides of the highest top, in VASP, 5 runs (106 atoms): 4,069 to 7,934 s each on 16 vCPUs (AMD EPYC, Intel Xeon).", "single points in r²SCAN+rVV10, in VASP, 10 runs (104 atoms): 1,071 to 2,393 s each on 16 vCPUs (AMD EPYC).", "r²SCAN+rVV10 vibrations of the gas in the held film, in VASP, 10 runs (106 atoms): 1,766 to 3,917 s each on 16 vCPUs (AMD EPYC, Intel Xeon)."]}